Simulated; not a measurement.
{"material": "amorphous SiO₂/largely crystalline HfO₂ with an oxide layer of 50% La and 50% Mg", "family": "dipole layers between amorphous silica and largely crystalline hafnia", "design": {"dopant": "La", "codopant": "Mg", "share": 50}, "added_cations_1e14_per_cm2": {"La": 3.63, "Mg": 3.63}, "method": "Learned potentials made this structure. NEP89 quenched the two films, and PET-MAD relaxed them, and then, with every mass set to 25 u, melted the middle of the stack at 5000 K, held it at 3200 K for 4.5 ps, cooled it to 1400 K in 9 ps and then to 100 K, and relaxed it. r²SCAN at 500 eV (PAW, Γ point, dipole correction) then relaxed it for up to 12 steps, towards 0.12 eV/Å. Atoms tagged 0 stayed where the potentials put them, and those tagged 2 moved as one body. The undoped stacks' and crystalline oxides' values were calculated beforehand in the DFT code, with the same PAW files. A threshold shift is the vacuum step of a blank, which is the same stack with a layer of HfO₂, less this stack's.", "check_against_measurements": "This method missed its check: for six elements, differences between mean shifts were 0.32 V off, where 0.25 was allowed and predicting no change gives 0.44. That supports a large change's direction, and not its size. The other quantities are unchecked.", "limits": "There is no silicon channel, gate metal or fixed charge, and the layer was put at the interface by hand. The potentials have no explicit long-range electrostatics. PET-MAD's energies favour large dipoles more than r²SCAN's do, so it probably exaggerates differences between layers. The slab's free faces can set its gap. The melt's height is fixed by an assumed volume for each oxide, which the added thickness mostly repeats.", "note": "This is one small glass. Its step scatters from glass to glass by 0.6 to 1.2 V, depending on the layer, so only the mean of many is a prediction. A state's shares are as the DFT code divides it among the atoms, and another division would give other shares.", "zero_of_the_shifts": "The blank only adds HfO₂ to HfO₂, which should shift nothing, yet its vacuum step lies 0.26 ± 0.05 V from that of the stack with no layer, for an unknown cause. So the zero of these shifts is unsure by about that much, and those from the blank were mostly more negative than the measured ones.", "threshold_shift_of_all_cells_V": {"mean": -0.512, "standard_error": 0.077, "cells": 128, "mean_from_the_stack_with_no_layer": -0.247}, "r2SCAN": {"vacuum_step_hafnia_less_silica_eV": -0.773, "slab_gap_eV": 4.317, "highest_filled_state_shares": {"Si": 0.02, "O": 0.95, "Hf": 0.01, "La": 0.02, "Mg": 0.01}, "lowest_empty_state_shares": {"Si": 0.0, "O": 0.39, "Hf": 0.52, "La": 0.09, "Mg": 0.0}, "threshold_shift_V": -1.319, "largest_force_left_eV_per_angstrom": 0.105, "dopants": {"La": {"effective_coordination_number": 5.9, "oxygen_bond_angstrom": 2.467, "share_of_its_oxygens_on_Si": 0.27, "share_of_its_oxygens_on_Hf": 0.77}, "Mg": {"effective_coordination_number": 3.8, "oxygen_bond_angstrom": 2.026, "share_of_its_oxygens_on_Si": 0.35, "share_of_its_oxygens_on_Hf": 0.65}}, "Si_O_Si_bridges": 41, "oxygens_on_one_Si": 14, "O_O_bonds": 0}, "structure_from_the_learned_potentials": {"cell_angstrom": [10.5, 10.5, 29.0], "elements": "Si O Si Si Si O O O O Si O O Si O O O O O Si O O Si O O Si Si O Si O Si O O O O Si O O Si O Si O O O Si Si O Si Si Si O Si O O O Si O O O O O O O O Si O O O O O Si O O O Hf Hf Hf Hf Hf Hf O Hf O Hf O O O O O Hf Hf O O O O Hf O O O Hf O O O O O Hf O O O O Hf Hf Hf Hf O O O O O O O O Hf O Hf O O O Hf O O O O Hf O O O O Hf O Hf O O Hf O O O La O O O O Mg O Mg Mg La O Mg O La La O", "tags": "111101100011101111100011001001100010010001111001001111000110010000110111121221211111212122211222211112121211212212112211112112211122112222221222111111111111111111", "positions_angstrom": [[9.301, 8.094, 11.85], [9.515, 9.706, 11.922], [5.733, 9.044, 11.354], [2.202, 7.128, 9.516], [8.864, 7.868, 6.444], [0.726, 1.261, 11.836], [1.287, 5.845, 9.918], [5.533, 2.681, 6.782], [7.373, 4.471, 6.142], [2.384, 2.802, 8.998], [2.219, 1.235, 14.162], [9.428, 4.417, 10.363], [5.277, 3.382, 11.107], [10.433, 10.126, 8.673], [4.816, 10.226, 10.658], [9.029, 1.116, 10.02], [9.33, 7.813, 10.22], [3.108, 1.542, 9.801], [7.912, 7.568, 9.499], [9.747, 3.645, 5.493], [7.304, 3.575, 8.586], [9.928, 2.061, 5.873], [5.588, 2.224, 9.973], [0.86, 8.182, 15.447], [4.35, 5.27, 8.902], [6.373, 3.944, 7.292], [2.355, 8.132, 10.758], [0.784, 9.171, 7.661], [3.167, 4.187, 8.783], [0.794, 0.545, 17.294], [0.782, 4.674, 12.157], [6.188, 0.344, 5.763], [8.029, 0.079, 7.608], [1.421, 7.861, 8.346], [0.542, 4.559, 10.541], [2.064, 2.247, 7.534], [4.922, 0.519, 8.116], [6.767, 9.608, 14.275], [10.311, 8.581, 6.524], [8.949, 4.845, 6.275], [3.718, 6.763, 8.981], [0.013, 7.174, 18.105], [7.954, 7.399, 12.362], [8.43, 4.652, 9.115], [4.657, 0.968, 9.634], [1.906, 10.106, 6.977], [2.13, 1.106, 6.401], [9.689, 0.808, 11.548], [5.07, 1.144, 6.616], [5.334, 5.141, 7.633], [3.081, 8.021, 12.208], [6.688, 3.805, 11.771], [6.402, 9.717, 12.667], [7.551, 5.958, 9.643], [7.746, 10.481, 6.003], [3.649, 1.097, 5.817], [9.071, 6.394, 5.77], [6.245, 8.262, 15.03], [8.902, 1.726, 12.656], [9.815, 1.931, 7.502], [0.899, 1.515, 5.402], [4.178, 2.746, 12.09], [9.45, 4.824, 7.832], [9.256, 0.728, 8.441], [8.181, 7.773, 7.93], [7.981, 8.925, 5.563], [4.969, 4.85, 10.351], [6.221, 0.536, 14.919], [8.751, 1.072, 5.286], [1.0, 6.083, 13.051], [6.688, 8.446, 10.149], [1.116, 3.205, 9.893], [1.712, 6.5, 20.049], [7.0, 9.14, 23.285], [2.177, 9.899, 14.944], [8.75, 6.556, 22.186], [5.248, 1.304, 22.184], [3.598, 0.765, 18.992], [5.248, 6.553, 22.187], [8.377, 9.633, 14.499], [5.65, 1.542, 16.624], [6.866, 5.242, 13.969], [1.068, 6.166, 16.375], [2.716, 9.348, 13.039], [1.747, 10.435, 23.655], [8.519, 9.128, 17.651], [0.003, 5.147, 21.707], [6.306, 7.891, 18.398], [10.499, 9.142, 23.286], [1.748, 6.554, 22.191], [10.495, 10.396, 21.702], [2.491, 4.777, 16.578], [1.858, 1.295, 19.973], [3.497, 10.392, 21.7], [10.499, 3.89, 23.288], [7.0, 2.417, 21.896], [1.746, 2.741, 23.711], [2.389, 0.581, 17.104], [4.332, 4.464, 17.006], [5.289, 1.331, 20.053], [8.894, 3.054, 15.189], [8.75, 7.991, 23.713], [0.514, 9.845, 18.353], [5.248, 10.432, 23.656], [6.782, 6.342, 15.508], [10.5, 7.673, 21.896], [7.368, 5.301, 17.377], [10.489, 1.9, 17.679], [8.747, 10.433, 23.66], [9.496, 8.929, 15.918], [8.75, 1.305, 22.186], [3.499, 9.14, 23.284], [8.112, 7.098, 18.124], [1.748, 7.994, 23.714], [8.638, 7.08, 16.021], [2.534, 6.647, 12.914], [7.001, 10.39, 21.7], [3.498, 7.666, 21.898], [2.58, 7.337, 17.449], [8.735, 6.468, 19.957], [4.676, 4.758, 18.977], [4.502, 8.304, 17.3], [10.498, 2.424, 21.893], [1.611, 8.228, 18.907], [1.267, 3.877, 19.637], [7.0, 7.667, 21.897], [8.746, 5.182, 23.658], [10.431, 5.38, 19.349], [8.769, 1.292, 20.112], [4.949, 6.351, 16.44], [5.249, 2.74, 23.71], [3.495, 5.14, 21.704], [0.017, 2.258, 19.638], [3.796, 9.189, 15.718], [6.996, 5.141, 21.702], [3.498, 2.417, 21.897], [5.247, 5.182, 23.66], [3.497, 3.889, 23.288], [8.75, 2.741, 23.713], [1.746, 1.306, 22.182], [3.416, 9.18, 18.978], [5.249, 7.992, 23.711], [6.999, 3.888, 23.286], [1.748, 5.184, 23.667], [9.113, 3.772, 19.299], [4.701, 7.888, 11.893], [7.083, 2.772, 13.825], [7.184, 2.056, 17.734], [10.358, 4.888, 17.333], [0.234, 0.179, 15.784], [4.193, 2.377, 17.796], [8.898, 3.534, 17.09], [5.466, 3.362, 15.723], [2.704, 1.301, 12.212], [2.964, 4.753, 19.871], [7.164, 10.285, 19.227], [0.055, 7.284, 12.533], [7.001, 5.741, 12.08], [0.698, 5.473, 14.503], [0.253, 2.573, 14.028], [6.711, 3.584, 19.562], [5.249, 10.355, 17.718]]}, "structure_after_r2SCAN": {"cell_angstrom": [10.5, 10.5, 29.0], "elements": "Si O Si Si Si O O O O Si O O Si O O O O O Si O O Si O O Si Si O Si O Si O O O O Si O O Si O Si O O O Si Si O Si Si Si O Si O O O Si O O O O O O O O Si O O O O O Si O O O Hf Hf Hf Hf Hf Hf O Hf O Hf O O O O O Hf Hf O O O O Hf O O O Hf O O O O O Hf O O O O Hf Hf Hf Hf O O O O O O O O Hf O Hf O O O Hf O O O O Hf O O O O Hf O Hf O O Hf O O O La O O O O Mg O Mg Mg La O Mg O La La O", "tags": "111101100011101111100011001001100010010001111001001111000110010000110111121221211111212122211222211112121211212212112211112112211122112222221222111111111111111111", "positions_angstrom": [[9.396, 8.129, 11.82], [9.581, 9.738, 11.908], [5.833, 9.118, 11.365], [2.215, 7.135, 9.5], [8.864, 7.868, 6.444], [0.764, 1.3, 11.781], [1.295, 5.857, 9.887], [5.533, 2.681, 6.782], [7.373, 4.471, 6.142], [2.384, 2.802, 8.998], [2.334, 1.325, 14.034], [9.446, 4.435, 10.362], [5.359, 3.438, 11.056], [10.433, 10.126, 8.673], [4.914, 10.305, 10.677], [9.028, 1.131, 10.009], [9.389, 7.841, 10.19], [3.128, 1.562, 9.822], [7.958, 7.592, 9.504], [9.747, 3.645, 5.493], [7.304, 3.575, 8.586], [9.928, 2.061, 5.873], [5.591, 2.298, 9.886], [0.875, 8.28, 15.377], [4.35, 5.27, 8.902], [6.373, 3.944, 7.292], [2.417, 8.158, 10.71], [0.784, 9.171, 7.661], [3.167, 4.187, 8.783], [0.843, 0.764, 17.09], [0.849, 4.7, 12.12], [6.188, 0.344, 5.763], [8.029, 0.079, 7.608], [1.421, 7.861, 8.346], [0.559, 4.576, 10.518], [2.064, 2.247, 7.534], [4.922, 0.519, 8.116], [6.876, 9.761, 14.276], [10.311, 8.581, 6.524], [8.949, 4.845, 6.275], [3.718, 6.763, 8.981], [0.004, 7.303, 17.99], [8.065, 7.426, 12.351], [8.433, 4.653, 9.122], [4.689, 1.008, 9.628], [1.906, 10.106, 6.977], [2.13, 1.106, 6.401], [9.725, 0.841, 11.528], [5.07, 1.144, 6.616], [5.334, 5.141, 7.633], [3.167, 8.038, 12.14], [6.801, 3.856, 11.648], [6.564, 9.785, 12.643], [7.582, 5.982, 9.666], [7.746, 10.481, 6.003], [3.649, 1.097, 5.817], [9.071, 6.394, 5.77], [6.243, 8.446, 14.991], [8.934, 1.757, 12.623], [9.815, 1.931, 7.502], [0.899, 1.515, 5.402], [4.299, 2.797, 12.065], [9.45, 4.824, 7.832], [9.256, 0.728, 8.441], [8.181, 7.773, 7.93], [7.981, 8.925, 5.563], [4.991, 4.896, 10.34], [6.259, 0.691, 14.832], [8.751, 1.072, 5.286], [1.098, 6.119, 12.986], [6.758, 8.497, 10.149], [1.114, 3.211, 9.876], [1.66, 6.628, 19.937], [6.915, 9.229, 23.182], [2.175, 9.975, 14.743], [8.665, 6.645, 22.084], [5.163, 1.393, 22.081], [3.537, 0.939, 18.889], [5.163, 6.642, 22.085], [8.454, 9.786, 14.648], [5.614, 1.682, 16.531], [6.871, 5.358, 13.873], [1.103, 6.266, 16.302], [2.756, 9.364, 12.935], [1.662, 10.524, 23.552], [8.491, 9.201, 17.768], [-0.082, 5.236, 21.604], [6.201, 8.016, 18.37], [10.414, 9.231, 23.183], [1.663, 6.643, 22.088], [10.411, 10.485, 21.599], [2.549, 4.923, 16.573], [1.749, 1.365, 19.855], [3.412, 10.48, 21.597], [10.414, 3.979, 23.185], [6.915, 2.506, 21.793], [1.662, 2.83, 23.609], [2.427, 0.935, 17.068], [4.404, 4.635, 16.929], [5.227, 1.46, 19.974], [8.92, 3.199, 15.092], [8.665, 8.08, 23.61], [0.511, 9.868, 17.87], [5.163, 10.521, 23.554], [6.799, 6.514, 15.381], [10.415, 7.762, 21.793], [7.301, 5.425, 17.219], [10.433, 2.004, 17.572], [8.662, 10.522, 23.558], [9.611, 9.071, 16.081], [8.665, 1.394, 22.083], [3.414, 9.229, 23.182], [7.987, 7.22, 18.072], [1.664, 8.083, 23.612], [8.602, 7.294, 16.0], [2.645, 6.647, 12.836], [6.916, 10.479, 21.598], [3.413, 7.755, 21.796], [2.599, 7.454, 17.384], [8.674, 6.579, 19.858], [4.687, 4.967, 18.906], [4.474, 8.448, 17.197], [10.414, 2.513, 21.79], [1.593, 8.353, 18.786], [1.214, 4.005, 19.552], [6.915, 7.756, 21.794], [8.661, 5.271, 23.555], [10.381, 5.511, 19.237], [8.696, 1.434, 20.01], [4.96, 6.529, 16.304], [5.164, 2.829, 23.607], [3.41, 5.228, 21.602], [-0.056, 2.397, 19.531], [3.74, 9.371, 15.65], [6.912, 5.23, 21.599], [3.413, 2.506, 21.794], [5.162, 5.271, 23.557], [3.413, 3.978, 23.185], [8.666, 2.83, 23.611], [1.661, 1.395, 22.08], [3.338, 9.365, 18.857], [5.164, 8.081, 23.608], [6.914, 3.977, 23.183], [1.664, 5.272, 23.564], [9.056, 3.911, 19.162], [4.791, 7.962, 11.879], [7.104, 2.901, 13.768], [7.164, 2.16, 17.613], [10.359, 5.009, 17.224], [0.328, 0.397, 15.562], [4.281, 2.595, 17.788], [8.851, 3.706, 16.974], [5.438, 3.473, 15.601], [2.766, 1.427, 12.111], [2.924, 4.919, 19.729], [7.074, 10.41, 19.153], [0.18, 7.326, 12.445], [7.098, 5.794, 11.991], [0.779, 5.553, 14.444], [0.28, 2.594, 13.973], [6.644, 3.639, 19.471], [5.194, 10.5, 17.623]]}, "run_times": ["melt and quench of 2 cells with the learned potential PET-MAD, 64 runs (162 atoms): 2,331 to 4,431 s each on 4 vCPUs (AMD EPYC, Intel Xeon).", "r²SCAN relaxation, 128 runs (162 atoms): 132 to 919 s each on 16 vCPUs (AMD EPYC, Intel Xeon).", "HSE06 single point, 4 runs (162 atoms): 407 to 680 s each on 16 vCPUs (AMD EPYC, Intel Xeon)."]}